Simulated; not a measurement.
{"material": "amorphous Sb₄₂Ge₂₂Se₃₆", "nominal_atomic_percent": {"Ge": 22.0, "Sb": 42.0, "Se": 36.0}, "how_its_cells_were_made": "A learned potential (a NEP) cooled 6 melts of about 100 atoms (starting temperature 1200 K) at 0.7 K/ps, under 0.3 GPa, and another, PET-MAD, annealed them. VASP, in r²SCAN+rVV10 without spin, then relaxed each glass's atoms and volume at 0 K. The melts were cooled under a load, which was chosen to bring six trial glasses near their measured densities. So fast a quench leaves more disorder than a real glass has, and the composition may really crystallise or unmix.", "cell": "Number 4 of 6. One cell's values scatter about the glass's.", "atoms_in_the_cell": {"Ge": 22, "Sb": 42, "Se": 36}, "structure": {"method": "A learned potential's quench, last relaxed in r²SCAN+rVV10 by our DFT code.", "cubic_cell_side_angstrom": 14.377, "positions_angstrom": {"Ge": [[11.67, 11.4, 14.1], [0.1, 6.24, 14.37], [9.31, 6.87, 4.05], [5.64, 9.59, 10.54], [11.37, 5.57, 6.66], [4.02, 2.8, 10.53], [9.57, 10.0, 5.06], [5.15, 2.8, 14.14], [1.12, 5.99, 2.31], [13.08, 8.15, 4.41], [7.78, 2.72, 9.82], [7.16, 2.38, 3.09], [3.59, 1.68, 12.65], [10.28, 0.67, 7.96], [11.72, 7.82, 12.43], [1.12, 1.57, 12.88], [6.25, 10.41, 7.54], [8.91, 10.03, 12.16], [7.86, 4.19, 1.49], [5.88, 1.16, 1.38], [12.59, 12.19, 7.21], [14.29, 3.46, 5.02]], "Sb": [[10.42, 3.16, 9.46], [0.09, 12.68, 9.11], [9.06, 0.53, 3.77], [14.35, 2.24, 10.47], [1.9, 9.35, 11.7], [2.82, 12.38, 6.67], [6.67, 4.87, 13.49], [10.41, 12.08, 10.34], [7.01, 4.44, 6.5], [8.12, 13.48, 9.06], [0.07, 9.78, 9.47], [3.81, 11.38, 4.14], [7.02, 13.2, 11.95], [5.96, 4.66, 10.3], [4.2, 13.58, 11.74], [1.93, 4.16, 9.5], [4.15, 4.35, 1.68], [4.09, 6.15, 13.84], [6.71, 1.71, 7.57], [13.99, 3.53, 14.22], [3.37, 7.18, 3.43], [2.92, 2.72, 7.22], [4.34, 8.56, 1.06], [1.55, 9.29, 0.68], [0.5, 13.29, 12.8], [3.3, 0.58, 1.65], [1.14, 13.98, 4.98], [11.67, 3.99, 1.64], [1.38, 12.16, 0.96], [7.13, 13.31, 0.75], [6.77, 12.96, 3.72], [9.64, 2.82, 14.26], [1.17, 6.65, 6.98], [1.09, 6.57, 11.9], [1.32, 9.88, 6.83], [5.43, 9.25, 5.19], [11.74, 12.41, 3.28], [12.36, 3.92, 11.8], [13.39, 0.16, 2.06], [12.27, 14.03, 13.73], [12.98, 6.47, 10.5], [1.62, 9.46, 3.64]], "Se": [[4.97, 5.26, 7.89], [12.94, 10.7, 1.65], [11.73, 14.15, 6.21], [12.26, 7.09, 0.27], [13.04, 4.0, 7.15], [8.42, 7.9, 5.96], [9.38, 7.59, 12.35], [8.99, 1.82, 6.19], [10.27, 4.8, 4.65], [7.81, 12.08, 6.85], [3.46, 0.55, 4.23], [9.43, 10.83, 0.12], [0.66, 1.34, 6.88], [2.22, 4.72, 5.57], [12.13, 7.79, 6.65], [5.57, 3.21, 4.65], [11.94, 1.99, 3.26], [13.22, 11.15, 5.11], [12.33, 13.94, 10.07], [10.95, 10.72, 8.2], [4.39, 0.64, 9.45], [4.74, 11.36, 9.21], [7.32, 8.83, 9.05], [3.98, 12.64, 0.62], [12.56, 10.12, 12.24], [13.53, 5.71, 3.65], [1.61, 3.61, 2.07], [9.77, 5.45, 8.43], [8.12, 1.24, 11.69], [7.77, 6.45, 2.3], [10.78, 8.5, 3.16], [3.96, 7.95, 10.86], [3.31, 8.27, 7.25], [7.49, 10.45, 3.56], [9.41, 0.35, 0.91], [6.43, 10.14, 12.7]]}}, "density": {"method": "The volume that VASP's r²SCAN+rVV10 gave after the learned potential's quench.", "known_error": "It was about 4% under the measured density in 32 chalcogenide glasses and films.", "g_per_cm3": 5.34}, "thermal_conductivity": {"method": "Calculated by the harmonic theory of Allen and Feldman, in r²SCAN+rVV10 without spin, by our plane-wave PAW DFT code. That relaxed the cell's atoms again at its volume, to 0.003 eV/Å, and found its force constants by perturbation theory, at 300 eV and Γ. They were interpolated to 4×4×4 wavevectors. The long-ranged forces of the Born charges are left out in this cell, where the filled and empty levels at that k-point, which may be a defect's, lie within 0.5 eV, and the levels there are smeared by 0.05 eV. A mode's diffusivity sums its couplings to the others by the heat flux, and we gave that sum's delta function a Gaussian's standard deviation of 0.36 meV, which is four spacings of the lower half of the modes. The modes have Bose–Einstein statistics, and the structure is frozen at every temperature. Anharmonicity, the long free paths of sound waves, any electrons' heat and a film's interfaces are left out.", "known_error": "It usually reads low, and it failed its check on changes. For about 35 chalcogenide glasses and films at room temperature, it gave a median of about 0.75 of the measured value, and 0.6 to 1.15 for eight in ten. Most bulk selenides read about 0.7, as did Ge₂Sb₂Te₅, the best-measured film, while one laboratory's films and two Te-rich glasses mostly read high. It followed the changes among bulk Ge–Ga–Se glasses, but among like tellurides it did worse than assuming none. Other temperatures are unchecked, and many such glasses soften or crystallise below 600 K.", "at_300_k_w_per_m_k": 0.156, "along_x_y_and_z_at_300_k_w_per_m_k": [0.156, 0.146, 0.167], "by_temperature_w_per_m_k": {"100 K": 0.145, "150 K": 0.152, "200 K": 0.154, "250 K": 0.156, "300 K": 0.156, "400 K": 0.157, "500 K": 0.157, "600 K": 0.158}}, "run_times": ["r²SCAN+rVV10 relaxation, perturbation theory and Allen–Feldman sums in our DFT code (100 atoms): 1,049 s on 16 vCPUs (AMD EPYC)."]}